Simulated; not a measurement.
{"formula": "BaCd2Sb2", "space_group": "P-3m1", "property": "electric field gradients and quadrupole couplings", "method": {"name": "r²SCAN+rVV10", "program": "dft", "known_error": "In our tests on 74 crystals, 83 quadrupole couplings of various elements lay typically 10% from the measured ones, and within 25% four times in five, though small ones can be far off."}, "notes": ["The gradients are for atoms at rest. Vzz is the tensor's principal value of largest size. A coupling is the size of eQVzz/h, for the isotope's tabulated quadrupole moment Q (Stone, IAEA, INDC(NDS)-0833, 2021).", "Spin–orbit coupling is left out, which can move the gradients at and beside Sb. In our tests it moved some heavy elements' by next to nothing, and Bi's in Bi₂Se₃ by over half.", "The remaining notes are on the crystal's structure and ground state.", "With spin–orbit coupling a gap in r²SCAN+rVV10 is usually too narrow, so it needn't be nearer the real one than the gap without."], "caution": "The crystal's structure or ground state is in some doubt; see the notes after the results.", "values": {"sites": {"Ba": {"Vzz_1e21_V_per_m2": 0.0}, "Cd": {"Vzz_1e21_V_per_m2": 1.48, "asymmetry": 0.0}, "Sb": {"Vzz_1e21_V_per_m2": -4.68, "asymmetry": 0.0, "Vzz_axis": "along c (towards a neighbouring Cd)", "isotope": "121Sb", "quadrupole_coupling_size_MHz": 61.5, "highest_NQR_line_MHz": 18.4}}}, "structure": {"cell": {"a": 4.789, "c": 8.084}, "sites": [["Ba", "1a", 0, 0, 0], ["Cd", "2d", "1/3", "2/3", 0.3688], ["Sb", "2d", "1/3", "2/3", 0.7369]], "relaxed_in": "r²SCAN+rVV10", "starting_structure": "a calculated one from the Materials Project"}, "ground_state": {"method": "r²SCAN+rVV10", "program": "dft", "energy_above_hull_meV_per_atom": 0, "magnetic_order": "none"}, "notes_on_the_results": {"notes": ["By Löwdin's projections, Sb's p orbital along the axis of Vzz holds 1.50 electrons, and the two across it 1.44 each on average. These counts move charge from anions to cations, so they compare only between sites with like neighbours, and to about 0.03 electron. In our tests an imbalance of under 0.2 electron followed the gradient poorly.", "At Ba, Vzz is under 0.005 in size, and is counted as zero.", "The remaining notes are on the crystal's structure and ground state.", "Learned potentials relaxed some other structures of this formula and put them higher, and DFT didn't calculate them, so one may still be lower.", "In r²SCAN+rVV10, a gap as narrow as this crystal's is often half the real one, or less."]}, "run_times": {"this_property": ["r²SCAN+rVV10 single point with electric field gradients (5 atoms, 288 k-points): 17 s on 4 vCPUs (Intel Xeon).", "r²SCAN+rVV10 single point (5 atoms, 288 k-points): 19 s on 4 vCPUs (Intel Xeon).", "Together these used 2.4 vCPU-minutes."]}}